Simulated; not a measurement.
{"formula": "NaCl", "space_group": "Fm-3m", "property": "relaxed structure and ground state", "method": {"name": "HSEsol", "program": "dft", "in_general": "The crystal is relaxed with density functional theory in a plane-wave PAW code, using HSEsol, a hybrid of PBEsol with a quarter of exact exchange at short range, with spin. DFT starts from a learned potential's guess (PET-MAD or PET-OMat) where that lies near the starting structure, and from the starting structure too where the guess goes far. A few collinear magnetic orders are tried wherever a moment survives, and the relaxation keeps the starting symmetry unless such an order lowers it. All this is at 0 K, for perfectly ordered crystals, without zero-point energy, spin–orbit coupling, a Hubbard U or long-range dispersion forces. Here r²SCAN relaxes each crystal first and searches its magnetic orders. HSEsol then relaxes it again on a coarser k-mesh, and its energy is corrected to the usual mesh by the change that r²SCAN shows between the two. In HSE06, where we tested it, that leaves an error of about 2 meV per atom in an insulator, and up to 20 in a metal. Where both functionals give a crystal no moments and a gap of over 0.15 eV, and r²SCAN shows that the coarser mesh displaces its structure, that is corrected in the same way.", "caveats": ["HSEsol keeps HSE06's screening length, which HSE06's authors chose partly by its agreement with 13 solids' measured band gaps, and this crystal may have been among them."]}, "values": {"volume_Å3_per_atom": 21.77, "density_g_per_cm3": 2.23, "formation_energy_eV_per_atom": -1.959, "band_gap_eV": 6.45, "least_direct_gap_eV": 6.45, "magnetic_order": "none"}, "structure": {"cell": {"a": 5.584}, "sites": [["Na", "4a", 0, 0, 0], ["Cl", "4b", 0.5, 0.5, 0.5]], "relaxed_in": "HSEsol", "starting_structure": "a measured one from the Crystallography Open Database", "before_relaxation": {"space_group": "Fm-3m", "cell": {"a": 5.639}, "sites": [["Na", "4a", 0, 0, 0], ["Cl", "4b", 0.5, 0.5, 0.5]]}}, "measured": ["Measured at 295 K: a = 5.639 Å (Jürgens et al., Inorganic Chemistry, 2000; COD 4300180). The relaxed volume is 2.9% smaller."], "notes_on_the_results": {"notes": ["Relaxed NaCl: space group Fm-3m, 2 atoms in the primitive cell, 21.77 Å³ per atom, 2.23 g/cm³", "Neighbours: Na has 6 Cl at 2.79 Å [NaCl₆ octahedron]. Cl has 6 Na at 2.79 Å. The shortest Na–Na distance is 3.95 Å.", "Formation energy: −1.959 eV per atom, from bcc Na (space group Im-3m) and Cl₂ molecules.", "Magnetism: no moments.", "r²SCAN had relaxed the crystal to 22.02 Å³ per atom.", "Band gap (HSEsol): 6.45 eV, direct, at Γ. On this structure r²SCAN's gap is 6.02 eV, and direct."]}, "run_times": {"this_calculation": ["r²SCAN single point, 4 runs (2 atoms): from 1 s (1,024 k-points) to 2 s (6×6×6 k-mesh, spin-polarised) on 4 vCPUs (Intel Xeon), summing to 5 s.", "r²SCAN relaxation (2 atoms, 6×6×6 k-mesh, 3 steps): 4 s on 4 vCPUs (Intel Xeon).", "HSEsol relaxation (2 atoms, 4×4×4 k-mesh, 4 steps): 5 s on 16 vCPUs (Intel Xeon).", "r²SCAN single point with band energies, 2 runs (2 atoms, 6×6×6 k-mesh): 1 s (bands at 68 k-points) and 1 s (bands at 2 k-points) on 4 vCPUs (Intel Xeon).", "HSEsol single point (2 atoms, 5×5×5 k-mesh): 2 s on 16 vCPUs (Intel Xeon).", "Together these used 2.6 vCPU-minutes."]}}